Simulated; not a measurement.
{"formula": "Li2AmN2", "space_group": "P-3m1", "property": "band gap", "method": {"name": "HSE06, without phonons or spin–orbit coupling", "program": "dft"}, "notes": ["HSE06 exaggerates a metal's splitting of the spins, and can make a half-metal of one that really has no such gap, or no moments.", "The calculation keeps the crystal's symmetry, so it could miss a gap that needs orbitals or charges to order, or atoms to pair.", "The remaining notes are on the crystal's structure and ground state.", "Nearly all the compounds of Am from which the hull is built are copies of like elements' compounds, so a missing competing phase is likelier than usual.", "A partly filled 5f shell has several states in r²SCAN, and a calculation can end in one that is up to 0.1 eV per atom above the lowest, with another gap and another ranking of the magnetic orders. In our tests, r²SCAN's volumes for metals with moments on americium ran from 4 to 15% too large. In our tests against measurement, r²SCAN bound trivalent americium too weakly, by about 0.8 eV for each Am atom, and tetravalent by 0.4. So it can make americium divalent where it really isn't.", "The ground state's moments on americium are the spins alone, without the orbital moments that spin–orbit coupling brings. In trivalent americium, the usual kind, the orbital moment cancels the spin, so americium may really have no moment.", "DFT can miss strong correlation in the 5f bands of americium, so the real states at the Fermi level may be quite different.", "r²SCAN can give a metal moments that are too large, or that the real one lacks, and can choose the wrong order."], "caution": "Some of these results are doubtful; see the notes after them.", "structure": {"cell": {"a": 3.499, "c": 5.428}, "sites": [["Li", "2d", "1/3", "2/3", 0.3925], ["Am", "1a", 0, 0, 0], ["N", "2d", "1/3", "2/3", 0.7742]], "relaxed_in": "r²SCAN", "starting_structure": "a guess, made by putting other elements into another crystal's structure, with its cell estimated from like compounds, by learned potentials and a fit to DFT's volumes"}, "values": {"band_gap_eV": 0.0, "gap_of_one_spin_eV": 4.63}, "ground_state": {"method": "r²SCAN", "program": "dft", "energy_above_hull_meV_per_atom": 0, "band_gap_eV": 0.0, "band_gap_with_spin_orbit_eV": 0.0, "magnetic_order": "ferromagnetic"}, "notes_on_the_results": {"notes": ["It is a half-metal in HSE06: the minority spin has a gap of 4.63 eV, with the Fermi level about 1.4 eV above the gap's lower edge.", "In r²SCAN it is a half-metal too."], "on_the_method": {"known_error": "In our tests HSE06 and r²SCAN disagreed on which magnets are half-metals, as on Co₂MnSi and Co₂FeSi, and we have no test of one spin's gap against measurement."}}, "run_times": {"this_property": ["HSE06 single point with band energies, 4 runs (5 atoms, 288 k-points, bands at 5 k-points, spin-polarised): 60 s to 6.6 min each on 16 vCPUs, summing to 15 min.", "PBEsol+U single point, 3 runs (5 atoms, 75 k-points, spin-polarised): 4 to 6 s each on 4 vCPUs (Intel Xeon), summing to 15 s.", "PBEsol+U search for the lowest filling of the orbitals (5 atoms, 75 k-points, spin-polarised, light settings): 45 s on 4 vCPUs (Intel Xeon).", "Together these used 4.1 vCPU-hours."]}}